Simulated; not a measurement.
{"formula": "SrAlIrO6", "space_group": "P312", "property": "a calculation that gave no result", "of": {"calculation": "magnetocrystalline anisotropy", "settings": {"functional": "r2SCAN", "self-consistent": false}}, "method": {"name": "magnetocrystalline anisotropy, for the crystal as relaxed in r²SCAN", "program": "dft"}, "notes": ["The remaining notes are on the crystal's structure and ground state.", "Without a U, r²SCAN can turn an insulating oxide or halide with moments into a metal.", "The magnetic orders were compared without spin–orbit coupling, which is strong on Ir, and can change which is lowest.", "r²SCAN can give a metal moments that are too large, or that the real one lacks, and can choose the wrong order."], "caution": "The crystal's structure or ground state is in some doubt; see the notes after the results.", "structure": {"cell": {"a": 5.034, "c": 5.405}, "sites": [["Sr", "1a", 0, 0, 0], ["Al", "1d", "1/3", "2/3", 0.5], ["Ir", "1f", "2/3", "1/3", 0.5], ["O", "6l", 0.0004, 0.3786, 0.6941]], "relaxed_in": "r²SCAN", "starting_structure": "a calculated one from the Alexandria database"}, "ground_state": {"method": "r²SCAN", "program": "dft", "energy_above_hull_meV_per_atom": 65, "magnetic_order": "antiferromagnetic"}, "notes_on_the_results": {"notes": ["The anisotropy is not settled, since the spins' response to spin–orbit coupling could not be solved.", "The remaining notes are on the crystal's structure and ground state.", "In its magnetic order, a distortion strains the crystal by up to 0.7% and shifts atoms by up to 0.02 Å, which is averaged out in the structure that is given."]}, "run_times": {"this_calculation": ["r²SCAN single point with force-theorem magnetic anisotropy, stopped by an error (18 atoms, 192 k-points, spin-polarised): 90 s on 16 vCPUs (AMD EPYC)."]}}